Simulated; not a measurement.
{"formula": "CuH", "space_group": "P6_3mc", "property": "the volume at which its energy is least, and the bulk modulus", "method": {"name": "AFQMC on the volume, starting from the crystal as relaxed in r²SCAN", "program": "Our DFT code; VASP 6.6.1", "in_general": "Auxiliary-field quantum Monte Carlo (AFQMC), without a constraint, in a supercell of up to 168 electrons, carried to the infinite crystal by Hartree–Fock and the random-phase approximation (RPA). It takes three volumes, without vibrations. For twelve simple crystals its volumes lay 0.9% above the measurements in Goldzak et al. (2022) on average, and r²SCAN's 1.2%. Its bulk moduli missed by 2% (at most 8%), and r²SCAN's by 3%. Our DFT code does the random walk, with harder atomic datasets than a ground state's, at their own cutoff. VASP gives Hartree–Fock and the RPA. Our own scripts choose the supercells, extrapolate in the basis and the k-mesh, and add the parts."}, "structure": {"cell": {"a": 2.83, "c": 4.539}, "sites": [["Cu", "2b", "1/3", "2/3", 0], ["H", "2b", "1/3", "2/3", 0.3802]], "relaxed_in": "r²SCAN", "starting_structure": "a measured one from the Crystallography Open Database"}, "values": {"volume_by_AFQMC_in_Å³_per_atom": null, "correction_by_AFQMC_to_the_volume_in_%": null, "bulk_modulus_by_AFQMC_in_GPa": null}, "notes_on_the_results": {"notes": ["Our DFT code calculated the energy by auxiliary-field quantum Monte Carlo (AFQMC) at 7.12, 7.87 and 8.70 Å³ per atom, in a supercell of 12 atoms at one k-point, with a basis made from PBEsol's orbitals. VASP carried it to the infinite crystal by the random-phase approximation (RPA) on Hartree–Fock orbitals. The cell's shape changes as it does under a slight pressure in r²SCAN.", "Volume by AFQMC: no value, since the walk, which has no constraint, lost its mean phase in this supercell, so that its energy may be off by more than its error. The three energies give 8.1 ± 0.2 Å³ per atom and a bulk modulus of 118 ± 17 GPa, which are too unsure to count as values.", "From the smallest volume to the largest, AFQMC's energy changes by −30 meV per atom, and r²SCAN's by −5. Of AFQMC's, Hartree–Fock gives −243, the RPA's correlation 193 and the walk 20. The walks' noise in that change is 4 meV per atom."]}, "run_times": {"this_calculation": ["Our DFT code, PBEsol ground state (4 atoms, 75 k-points): 1 s on 4 vCPUs (AMD EPYC).", "Our DFT code, r²SCAN relaxation in a fixed cell, 5 runs (4 atoms, 1,352 k-points): from 4 s (2 steps) to 5 s (3 steps) on 4 vCPUs (AMD EPYC), summing to 22 s.", "Our DFT code, free-projection AFQMC energy with its PBEsol orbitals, 3 runs (12 atoms, 1 k-point, 72 correlated electrons, 234 orbitals): from 14 min (statistical error of 1.9 meV per atom) to 17 min (statistical error of 3.2 meV per atom) on 32 vCPUs, summing to 48 min."]}}